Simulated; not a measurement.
{"compound": "Pb(C12H28NP2Se2)2", "formula": "C24H56N2P4PbSe4", "g_per_mol": 1019.7, "ligands_with_charges_guessed_from_their_bond_lengths": {"C12H28NP2Se2": "CC(C)P(=[Se])(N=P([Se-])(C(C)C)C(C)C)C(C)C, bound by 2 Se"}, "crystal": "The start is a measured structure (at 173 K, Jamie S. Ritch et al., 2010, doi:10.1021/ic9021728; COD 4314719). As it's used here, it's in C2/c and is made of molecules, with 4 C24H56N2P4PbSe4 in a primitive cell.", "method": "Plane-wave PAW DFT in VASP 6.6.1, at 520 eV, without spin–orbit coupling. rev-vdW-DF2 relaxed the crystal, with its cell and in its starting symmetry unless a mode at Γ proved clearly unstable, and the free molecule. r²SCAN-D4, r²SCAN+rVV10 and, in all but the dearest crystals, PBE0-D4 are single points on those structures. The compound is taken to stay this crystal and to evaporate whole: melting, other crystal forms, the loss of a ligand and decomposition weren't calculated, so a value doesn't show that it can be sublimed. Each molecule is in a cube that keeps it over 9 Å from its images, with a dipole correction. The crystal's k-mesh is 2×1×1 for its energies, in a primitive cell of 9.4×16.6×24.7 Å, and repeats over at least 10.5 Å for its relaxation. PBE0's exact exchange is cut off at 7 Å in both phases. No larger or smaller molecule was tried in the vapour. Its vibrations weren't calculated, so it has no vapour pressure, and the crystal's stability is untested.", "known_errors": ["In a check against measurements, rev-vdW-DF2 met our marks for enthalpies and temperatures, but missed our mark for changes between like compounds. They're mostly halides, carbonyls, cyclopentadienyls and β-diketonates, with no amide or alkoxide. Some vibrations, single points and gases' shapes were redone after its first scores.", "On 69 measured crystals the enthalpy's mean error was 13% in rev-vdW-DF2, 13% in r²SCAN-D4, 19% in r²SCAN+rVV10 and 11% in PBE0-D4, with biases of +8%, +3%, +17% and +3%. Part of that is the measurements', as two of one compound differ by 13% on average, in the 39 that have several. In rev-vdW-DF2 the change between 92 like pairs was off by 14 kJ/mol (81% of its mean size), with the right sign in 40 of the 53 changes of 10 kJ/mol or more.", "On 29, the kelvins at which a measured pressure is reached were off by 8%, 12%, 8% and 12%, in that order of methods, and the pressures by a mean 1.0, 1.6, 1.0 and 1.7 powers of ten. For the 16 metal-organics, hypothetical packings included, log10 of the calculated pressure over the measured one averaged +1.2, +1.9, +0.1 and +2.4, and 9 M(acac)3's entropies of sublimation were 12 to 20% too high, which r²SCAN+rVV10's high enthalpies offset.", "Hypothetical packings were off by 24% in 25 enthalpies and 15% in 6 temperatures, in rev-vdW-DF2. The worst temperature, ZrBr4's, was off by -44%.", "A second DFT program, our DFT code, repeated 44 early crystals' static energies on the same structures. It differed by a mean 1.5% in r²SCAN+rVV10, but was always lower in rev-vdW-DF2: by 4 to 7% for compounds with carbon, and by up to 18% for halides.", "In small crystals, 680 eV (six tested) or finer grids (five) moved the static energies by 0.6% at most. Another 3 Å on the least vacuum and the mesh's least repeat (eleven) moved them by up to 0.3%, or 2% in SbI3. A larger cell for the vibrations moved six crystals' entropies by up to 1.6%, and their lowest optical modes by up to 7%, but in 39 whose first cell had forces of over 0.04 eV/Å it moved the entropy by up to 6%, and in 17 of those a low mode by 10 to 58%. ", "For a random 30 early molecules of over 35 atoms, a longer search of the gas's shapes, from another seed, gained at most 0.6 kJ/mol (0.3% of the static energy). "], "spin": {"net_unpaired_electrons": "0", "about": "No other spin of the crystal's own molecule was calculated."}, "sublimation": [{"change": "Pb(C12H28NP2Se2)2, crystal → Pb(C12H28NP2Se2)2, gas", "static_energy_kJ_per_mol": {"rev-vdW-DF2": 227.6, "r²SCAN-D4": 202.6, "r²SCAN+rVV10": 230.6, "PBE0-D4": 201.1, "range": "29.5 kJ/mol, 14% of their mean size"}, "enthalpy_at_298_K_kJ_per_mol_guessed_as_2RT_less": {"rev-vdW-DF2": 222.6, "r²SCAN-D4": 197.6, "r²SCAN+rVV10": 225.6, "PBE0-D4": 196.2, "range": "29.4 kJ/mol, 14% of their mean size"}}], "parts_of_the_first_static_energy_kJ_per_mol": {"parting_the_rigid_molecules_in_rev-vdW-DF2": 246.7, "their_relaxing_in_the_gas_in_rev-vdW-DF2": -19.2, "the_D4_term_of_r²SCAN-D4": 134.8, "the_D4_term_of_PBE0-D4": 215.5}, "in_rev-vdW-DF2": {"mean_bonds_Å": {"measured": {"Pb–Se": 2.936}, "relaxed_crystal": {"Pb–Se": 2.976}, "gas": {"Pb–Se": 2.938}}, "crystal": {"density_g_per_cm3": 1.882, "short_contacts_between_molecules_Å": {"H···H": 2.22, "C···H": 2.82, "C···C": 3.46, "Pb···Se": 3.46}, "space_group": "C2/c", "hall_symbol": "-C 2yc", "cell_Å_and_degrees": [31.923, 9.401, 27.088, 90.0, 117.71, 90.0], "fractional_sites": "Pb 0.0830 0.3341 0.3031; Se 0.1341 0.4733 0.4124; Se 0.0012 0.2442 0.3302; Se 0.1050 0.0511 0.3410; Se 0.6684 0.8855 0.2864; P 0.0797 0.5750 0.4297; P 0.0115 0.3344 0.4107; P 0.6658 0.4621 0.3312; P 0.7219 0.7179 0.3245; N 0.0396 0.4808 0.4337; N 0.7053 0.5606 0.3290; C 0.1468 0.7751 0.4990; C 0.1391 0.5488 0.5439; C 0.0247 0.8249 0.3983; C 0.0209 0.6677 0.3215; C 0.9265 0.4827 0.3641; C 0.9230 0.2282 0.3923; C 0.0375 0.2287 0.5179; C 0.0889 0.1589 0.4735; C 0.6143 0.4403 0.2159; C 0.1090 0.7317 0.2714; C 0.2203 0.9292 0.4452; C 0.7292 0.2405 0.3842; C 0.7428 0.8124 0.4308; C 0.7965 0.9011 0.3929; C 0.7968 0.6066 0.3107; C 0.7212 0.6598 0.2231; C 0.1128 0.6600 0.4988; C 0.0526 0.7233 0.3802; C 0.9526 0.3647 0.4062; C 0.0386 0.1917 0.4634; C 0.6407 0.3492 0.2682; C 0.1950 0.8418 0.3916; C 0.7665 0.7763 0.3945; C 0.7541 0.7064 0.2829; H 0.1641 0.8261 0.5404; H 0.1291 0.8587 0.4677; H 0.1746 0.7273 0.4912; H 0.1571 0.6005 0.5851; H 0.1662 0.4954 0.5361; H 0.1149 0.4673 0.5454; H 0.0123 0.9161 0.3693; H 0.0462 0.8678 0.4405; H 0.9937 0.7712 0.3972; H 0.0048 0.7589 0.2935; H 0.9923 0.5999 0.3204; H 0.0408 0.6055 0.3050; H 0.8927 0.5062 0.3640; H 0.9184 0.4484 0.3217; H 0.9476 0.5809 0.3743; H 0.8879 0.2517 0.3887; H 0.9395 0.1450 0.4244; H 0.9177 0.1848 0.3521; H 0.0549 0.1431 0.5488; H 0.0014 0.2411 0.5126; H 0.0568 0.3284 0.5358; H 0.1032 0.0704 0.5036; H 0.1123 0.2516 0.4913; H 0.0901 0.1283 0.4350; H 0.6043 0.3744 0.1783; H 0.6361 0.5296 0.2146; H 0.0817 0.9846 0.2141; H 0.0963 0.6641 0.2339; H 0.0779 0.7792 0.2725; H 0.1272 0.6629 0.3082; H 0.2362 0.8578 0.4816; H 0.1957 0.0014 0.4510; H 0.7490 0.4930 0.4447; H 0.7474 0.1742 0.4219; H 0.7110 0.1674 0.3488; H 0.7565 0.3005 0.3787; H 0.7699 0.8190 0.4749; H 0.7164 0.7325 0.4275; H 0.7247 0.9159 0.4184; H 0.8193 0.9382 0.4357; H 0.7738 0.9905 0.3691; H 0.8197 0.8732 0.3743; H 0.8146 0.5968 0.2845; H 0.7852 0.4989 0.3152; H 0.8229 0.6439 0.3523; H 0.7405 0.6617 0.1985; H 0.6900 0.7298 0.2031; H 0.7088 0.5500 0.2225; H 0.0847 0.7084 0.5062; H 0.0827 0.7814 0.3800; H 0.9610 0.4028 0.4485; H 0.0160 0.0978 0.4440; H 0.6725 0.3022 0.2681; H 0.1663 0.7788 0.3930; H 0.7889 0.6808 0.4116; H 0.7662 0.8163 0.2822"}, "gas": {"Pb(C12H28NP2Se2)2": {"search": "The learned potential OrbMol-v2 relaxed 40 shaken starts, with any groups turned, and no other isomer tried. DFT relaxed the shape that it has in the crystal's start, and the potential's lowest. They ended within 0.3 kJ/mol.", "ligand_atoms_at_bonding_distance": "Pb has 4 Se", "dipole_D": 2.03, "structure_Å": "Pb -0.642 0.723 -0.947; Se -1.903 -1.267 0.655; Se 0.816 -1.287 -2.663; Se 2.136 1.030 -0.360; Se -1.606 2.106 1.568; P -2.083 -3.159 -0.510; P 0.597 -3.317 -1.848; P 2.381 2.820 0.943; P 0.100 2.528 2.887; N -0.807 -3.795 -1.232; N 1.504 2.980 2.263; C -4.039 -4.083 1.306; C -1.628 -4.673 1.789; C -3.854 -4.305 -2.352; C -3.108 -1.923 -2.790; C -0.106 -4.338 -4.345; C 2.361 -4.331 -3.797; C 2.068 -5.102 -0.262; C 1.724 -2.760 0.642; C 0.784 4.431 -0.675; C 3.259 4.443 -1.195; C 4.386 1.572 2.401; C 4.514 4.090 2.224; C 0.869 -0.132 3.222; C -0.838 0.753 4.864; C 0.585 4.164 5.113; C -0.596 5.201 3.134; C -2.675 -4.429 0.699; C -3.470 -2.959 -1.724; C 0.943 -4.486 -3.240; C 1.946 -3.613 -0.610; C 2.198 4.342 -0.096; C 4.143 2.788 1.502; C 0.389 1.087 4.012; C -0.417 3.934 3.975; H -4.334 -4.868 2.021; H -4.833 -4.006 0.549; H -3.992 -3.128 1.852; H -1.958 -5.497 2.442; H -1.494 -3.773 2.411; H -0.654 -4.945 1.359; H -4.633 -4.149 -3.115; H -4.249 -5.017 -1.612; H -2.987 -4.771 -2.844; H -3.935 -1.829 -3.513; H -2.197 -2.206 -3.339; H -2.937 -0.932 -2.343; H 0.062 -5.101 -5.122; H -0.037 -3.344 -4.815; H -1.125 -4.465 -3.953; H 2.510 -3.316 -4.196; H 2.515 -5.047 -4.620; H 3.137 -4.518 -3.040; H 2.385 -5.714 -1.119; H 1.109 -5.500 0.105; H 2.815 -5.233 0.537; H 1.684 -1.688 0.403; H 2.556 -2.920 1.348; H 0.787 -3.031 1.150; H 0.632 5.420 -1.136; H 0.007 4.278 0.088; H 0.647 3.670 -1.462; H 3.086 5.351 -1.794; H 3.197 3.574 -1.870; H 4.282 4.497 -0.795; H 3.768 1.638 3.311; H 5.444 1.541 2.707; H 4.146 0.631 1.885; H 4.435 4.974 1.575; H 3.860 4.243 3.097; H 5.554 4.030 2.583; H 1.178 -0.927 3.922; H 1.723 0.103 2.570; H 0.061 -0.532 2.589; H -0.610 -0.103 5.520; H -1.686 0.474 4.219; H -1.153 1.591 5.504; H 0.279 5.042 5.704; H 1.589 4.361 4.706; H 0.651 3.307 5.799; H -0.957 6.024 3.771; H -1.321 5.047 2.321; H 0.366 5.506 2.692; H -2.759 -5.344 0.083; H -4.313 -2.571 -1.125; H 0.826 -5.482 -2.773; H 2.866 -3.268 -1.115; H 2.332 5.160 0.637; H 4.743 2.681 0.581; H 1.214 1.440 4.661; H -1.397 3.634 4.387"}}}, "run_times": ["r²SCAN single point on a molecule, to choose its spin, in VASP (91 atoms): 152 s on 32 vCPUs (AMD EPYC).", "rev-vdW-DF2 relaxation of a crystal and its cell in VASP (364 atoms): 3,700 s on 32 vCPUs (AMD EPYC).", "single points on a crystal, up to r²SCAN+rVV10, in VASP (364 atoms): 1,665 s on 32 vCPUs (AMD EPYC).", "single points on a crystal, up to PBE0, in VASP (364 atoms): 12,952 s on 32 vCPUs (Intel Xeon).", "rev-vdW-DF2 single point on a molecule in its crystal's shape, in VASP (91 atoms): 285 s on 32 vCPUs (Intel Xeon).", "a search of a molecule's shapes, with the learned potential OrbMol-v2 (91 atoms): 467 s on 8 vCPUs (AMD EPYC).", "rev-vdW-DF2 relaxation of a molecule in VASP, 2 runs (91 atoms): 705 to 2,437 s each on 32 vCPUs (AMD EPYC).", "single points on a molecule, up to r²SCAN+rVV10, in VASP (91 atoms): 1,068 s on 32 vCPUs (Intel Xeon).", "single points on a molecule, up to PBE0, in VASP (91 atoms): 2,842 s on 32 vCPUs (AMD EPYC)."]}